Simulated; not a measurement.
{"formula": "CsCu2GeF8", "space_group": "C2/m", "property": "relaxed structure and formation energy", "method": {"name": "r²SCAN", "program": "dft", "known_error": "On oxides and halides in our tests, it missed measured formation enthalpies by 0.07 eV per atom and volumes by 1% on average. Its competing phases and elements may have used any of our builds. Put on one zero, their energies agreed within 0.13 meV per atom in nine of ten, but about one magnetic run in fifty ended in another state."}, "notes": ["A learned potential took the relaxation's first steps, and DFT finished it. No distortion of lower symmetry was looked for, except any that an order of spins or orbitals brings, so the crystal may be unstable against one.", "The hull is built from a list of measured and predicted phases of these elements, in the same method. Most of those were relaxed by a learned potential and then loosely by DFT, which in a few left the potential's cell as it was.", "In our tests the cohesive energies of 22 transition metals missed by 0.4 eV per atom on average, and a compound carries its elements' errors in proportion.", "A label such as F1 counts that element's sites, in the structure's order.", "The formation energy is relative to bcc Cs, fcc Cu, diamond Ge and F₂ molecules.", "Our list of phases has no other structure of this formula, so none was compared.", "r²SCAN can choose the wrong magnetic order, or give one to a crystal that really has none."], "caution": "Some of these results are doubtful; see the notes after them.", "values": {"formation_energy_eV_per_atom": -2.267, "energy_above_hull_meV_per_atom": 104, "cohesive_energy_eV_per_atom": 3.88, "band_gap_eV": 0.09, "gap_is_direct": true, "least_direct_gap_eV": 0.09, "density_g_per_cm3": 4.48, "volume_Å3_per_atom": 14.98, "magnetic_order": "ferromagnetic", "kind_of_order_is_decided_in_this_method": false, "net_moment_μB_per_formula_unit": 1.0, "dimensions_of_bonding": 3, "is_polar": false, "nearest_neighbours_Å": {"Ge–F": 1.8, "Cu–F": 1.93, "Cs–F": 3.0}, "neighbours": {"Cs": "10 F (2 at 3.00, 4 at 3.02 and 4 at 3.23 Å)", "Cu": "5 F at 1.93 to 2.21 Å [distorted CuF₅ trigonal bipyramid]", "Ge": "6 F (4 at 1.80 and 2 at 1.82 Å) [GeF₆ octahedron]", "F1": "1 Ge at 1.82 Å and 1 Cu at 1.95 Å (Ge–F–Cu 131°)", "F2": "2 Cu at 1.93 and 2.05 Å (105° apart) and 3 Cs (1 at 3.00 and 2 at 3.23 Å)", "F3": "1 Ge at 1.80 Å, 1 Cu at 2.21 Å (Ge–F–Cu 150°) and 1 Cs at 3.02 Å"}, "shortest_distances_of_other_pairs_Å": {"Cu–Cu": 3.16, "Cs–Cu": 3.38, "Cu–Ge": 3.44, "Cs–Ge": 3.95}, "lowest_mixture_of_other_formulas": [{"formula": "CsGeF5", "space_group": "Pmc2_1", "share_of_atoms": 0.583, "formation_energy_eV_per_atom": -2.886, "structure_is_by_analogy": true}, {"formula": "CuF2", "space_group": "P2_1/c", "share_of_atoms": 0.375, "formation_energy_eV_per_atom": -1.833, "structure_is_from": "the Materials Project"}, {"formula": "Cu", "share_of_atoms": 0.042}], "energy_above_that_mixture_meV_per_atom": 104}, "structure": {"cell": {"a": 8.396, "b": 5.983, "c": 7.892, "beta": 114.91}, "sites": [["Cs", "2a", 0, 0, 0], ["Cu", "4i", 0.4439, 0, 0.7819], ["Ge", "2c", 0, 0, 0.5], ["F", "4i", 0.232, 0, 0.5473], ["F", "4i", 0.3501, 0, 0.9839], ["F", "8j", 0.0403, 0.2142, 0.674]], "relaxed_in": "r²SCAN", "before_relaxation": {"source": "a calculated one from the Alexandria database", "space_group": "C2/m", "cell": {"a": 8.447, "b": 6.247, "c": 7.959, "beta": 113.38}, "sites": [["Cs", "2a", 0, 0, 0], ["Cu", "4i", 0.4426, 0, 0.7835], ["Ge", "2c", 0, 0, 0.5], ["F", "4i", 0.2355, 0, 0.5547], ["F", "4i", 0.3513, 0, 0.9922], ["F", "8j", 0.0312, 0.2079, 0.6726]]}}, "notes_on_the_results": {"notes": ["Through its 5 F, Cu shares an edge with 1 Cu, and corners with 3 Ge. Through its 6 F, Ge shares corners with 6 Cu. That count leaves out Cs.", "The magnetic order is undecided, since the lowest states are too close to rank with confidence.", "The gap depends on the order: in r²SCAN and on the same k-points, another state, with opposed spins and no net moment, has a gap of 0.21 eV.", "The band gap is direct, at the zone-boundary point k = (1, 0, 0). Both edges of the gap belong to the minority spin. The valence bands are as high at a point near k = (0, 0.71, 0), to within 0.01 eV. Here k is in the reciprocal axes of the conventional cell.", "Without a U, the gap in r²SCAN of a compound with moments on an open d shell can be several times too narrow."]}, "run_times": {"relaxation_and_ground_state": ["The learned potential PET-MAD, first guess at the structure, which DFT may not use (12 atoms): 15 s on 4 vCPUs (AMD EPYC).", "r²SCAN single point, 2 runs (12 atoms): 20 s (180 k-points, light settings) and 22 s (63 k-points, spin-polarised) on 4 vCPUs (Intel Xeon).", "r²SCAN single point, 21 runs (spin-polarised): from 7 s (24 atoms, 90 k-points, light settings) to 44 s (48 atoms, 60 k-points, light settings) on 16 vCPUs, summing to 6.6 min.", "r²SCAN relaxation, 2 runs (12 atoms, spin-polarised): 15 s (245 k-points, 2 steps) and 16 s (120 k-points, 7 steps) on 16 vCPUs (Intel Xeon).", "r²SCAN single point with band energies, 2 runs (12 atoms, 588 k-points, spin-polarised): 27 s (bands at 23 k-points) and 37 s (bands at 371 k-points) on 16 vCPUs (Intel Xeon).", "Together these used 2.2 vCPU-hours."]}}